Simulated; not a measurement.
{"formula": "GdYI6", "space_group": "C2", "property": "magnetic ground state among collinear orders", "method": {"name": "r²SCAN+rVV10", "program": "dft", "known_error": "On compounds whose moments are Gd's in our tests, it told rightly whether a magnet has a net moment or is an antiferromagnet in 74 of 88, and gave a net moment to 14 of the 68 antiferromagnets. Its competing phases and elements may have used any of our builds. Put on one zero, their energies agreed within 0.13 meV per atom in nine of ten, but about one magnetic run in fifty ended in another state."}, "notes": ["The moments are spins alone, and a site's is that within a sphere whose radius is about 0.4 of its atom's shortest bond.", "The values with spin–orbit coupling rest on a further run, with no atom moved and the spins started along c. All the others leave it out.", "The gap of a halide in r²SCAN+rVV10 is typically 25 to 35% too narrow, by our tests.", "With spin–orbit coupling a gap in r²SCAN+rVV10 is usually too narrow, so it needn't be nearer the real one than the gap without."], "caution": "Some of these results are doubtful; see the notes after them.", "structure": {"cell": {"a": 7.535, "b": 13.038, "c": 7.435, "beta": 109.68}, "sites": [["Gd", "2a", 0, 0, 0], ["Y", "2a", 0, 0.6669, 0], ["I", "4c", 0.2401, 0.8322, 0.254], ["I", "4c", 0.2447, 0.6636, 0.7504], ["I", "4c", 0.2483, 0.0048, 0.7499]], "relaxed_in": "r²SCAN+rVV10", "starting_structure": "a calculated one from the Open Quantum Materials Database"}, "values": {"magnetic_order": "ferromagnetic", "kind_of_order_is_decided_in_this_method": false, "net_moment_μB_per_formula_unit": 7.0, "magnetisation_T": 0.24, "site_moments_μB": {"Gd": 7.01}, "with_spin_orbit": {"sizes_of_spin_moments_μB": {"Gd": 6.98}, "net_spin_moment_μB_per_formula_unit": 6.98}, "without_it_on_the_same_k_points": {"sizes_of_spin_moments_μB": {"Gd": 7.01}, "net_spin_moment_μB_per_formula_unit": 7.0}, "list_of_orders": [{"order": "spins opposed in all of the Gd–Gd pairs at 7.43 Å and all at 7.53 Å", "energy_meV_per_magnetic_atom": -0.1}, {"order": "spins opposed in none of the Gd–Gd pairs at 7.43 Å and half at 7.53 Å", "energy_meV_per_magnetic_atom": -0.1}, {"order": "spins opposed in all of the Gd–Gd pairs at 7.43 Å and half at 7.53 Å", "energy_meV_per_magnetic_atom": -0.1}, {"order": "spins opposed in none of the Gd–Gd pairs at 7.43 Å and all at 7.53 Å", "energy_meV_per_magnetic_atom": -0.1}, {"order": "parallel spins", "energy_meV_per_magnetic_atom": 0}]}, "ground_state": {"method": "r²SCAN+rVV10", "program": "dft", "energy_above_hull_meV_per_atom": 3}, "notes_on_the_results": {"notes": ["By their coarse meshes of k-points, the list's energies can be several meV off.", "The magnetic order is undecided, since the lowest states are too close to rank with confidence. One of them has opposed spins and no net moment, and the values are for another. The spins lie 7.4 Å or more apart and hardly couple, so they would be paramagnetic at all but the lowest temperatures.", "No state is clearly lower than this one, of those found from six collinear starts. The list's distances and energies, per Gd, are from rougher runs with fewer k-points, on the structure relaxed from parallel spins. With the full k-points, and relaxed only where that promised a gain, the best other state lies 0.1 meV per Gd lower. That is so slight that parallel spins are shown by convention. In the rougher runs, an opposed order at −0.1 meV per Gd has a gap in r²SCAN+rVV10 that is 0.05 eV wider than parallel spins'. The list leaves out further states, from 0.0 up."]}}